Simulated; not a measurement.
{"formula": "InAlCl6", "space_group": "C2", "property": "relaxed structure and formation energy", "method": {"name": "r²SCAN+rVV10", "program": "dft", "known_error": "On layered crystals in our tests, it missed measured formation enthalpies by 0.08 eV per atom and volumes by 1.9% on average. Its competing phases and elements may have used any of our builds. Put on one zero, their energies agreed within 0.13 meV per atom in nine of ten, but about one magnetic run in fifty ended in another state."}, "notes": ["A learned potential took the relaxation's first steps, and DFT finished it. No distortion of lower symmetry was looked for, except any that an order of spins or orbitals brings, so the crystal may be unstable against one.", "The hull is built from a list of measured and predicted phases of these elements, in the same method. Most of those were relaxed by a learned potential and then loosely by DFT, which in a few left the potential's cell as it was.", "A label such as Cl1 counts that element's sites, in the structure's order.", "Through its 6 Cl, In shares edges with 3 Al. Through its 6 Cl, Al shares edges with 3 In.", "The formation energy is relative to fcc In, fcc Al and Cl₂ molecules.", "Our list of phases has no other structure of this formula, so none was compared.", "The gap of a halide in r²SCAN+rVV10 is typically 25 to 35% too narrow, by our tests."], "structure": {"cell": {"a": 6.192, "b": 10.72, "c": 6.184, "beta": 109.12}, "sites": [["In", "2a", 0, 0, 0], ["Al", "2a", 0, 0.6672, 0], ["Cl", "4c", 0.2214, 0.8223, 0.237], ["Cl", "4c", 0.2302, 0.6632, 0.7682], ["Cl", "4c", 0.236, 0.5166, 0.2353]], "relaxed_in": "r²SCAN+rVV10", "before_relaxation": {"source": "a calculated one from the Open Quantum Materials Database", "space_group": "C2", "cell": {"a": 6.27, "b": 10.876, "c": 6.414, "beta": 109.02}, "sites": [["In", "2a", 0, 0, 0], ["Al", "2a", 0, 0.667, 0], ["Cl", "4c", 0.2176, 0.8212, 0.2296], ["Cl", "4c", 0.2271, 0.6607, 0.7738], ["Cl", "4c", 0.2362, 0.5189, 0.2283]]}}, "values": {"formation_energy_eV_per_atom": -1.65, "energy_above_hull_meV_per_atom": 9, "cohesive_energy_eV_per_atom": 3.43, "band_gap_eV": 4.36, "gap_is_direct": false, "least_direct_gap_eV": 4.48, "density_g_per_cm3": 3.04, "volume_Å3_per_atom": 24.24, "magnetic_order": "none", "dimensions_of_bonding": 2, "is_polar": true, "nearest_neighbours_Å": {"Al–Cl": 2.33, "In–Cl": 2.52}, "neighbours": {"In": "6 Cl (4 at 2.52 and 2 at 2.53 Å) [InCl₆ octahedron, angles 81 to 93°]", "Al": "6 Cl (2 at 2.33 and 4 at 2.34 Å) [AlCl₆ octahedron]", "Cl1": "1 Al at 2.34 Å and 1 In at 2.52 Å (Al–Cl–In 94°)", "Cl2": "1 Al at 2.33 Å and 1 In at 2.52 Å (Al–Cl–In 95°)", "Cl3": "1 Al at 2.34 Å and 1 In at 2.53 Å (Al–Cl–In 95°)"}, "shortest_distances_of_other_pairs_Å": {"In–Al": 3.57}, "lowest_mixture_of_other_formulas": [{"formula": "AlCl3", "space_group": "C2/m", "share_of_atoms": 0.5, "formation_energy_eV_per_atom": -1.856, "structure_is_from": "the Materials Project"}, {"formula": "InCl3", "space_group": "C2/m", "share_of_atoms": 0.5, "formation_energy_eV_per_atom": -1.461, "structure_is_by_analogy": true}], "energy_above_that_mixture_meV_per_atom": 9}, "notes_on_the_results": {"notes": ["The strongest bonds, judged by their lengths, form layers, and the shortest contact between those is Cl–Cl at 3.60 Å.", "The relaxed crystal is itself among the listed phases, one from OQMD.", "No moments survive from a start with parallel spins.", "The band gap is indirect, from the zone-boundary point k = (0, 1, 0) to Γ. The least direct gap lies at Γ. Here k is in the reciprocal axes of the conventional cell."]}, "run_times": {"relaxation_and_ground_state": ["The learned potential PET-MAD, first guess at the structure, which DFT may not use (8 atoms): 9 s on 4 vCPUs (AMD EPYC).", "r²SCAN+rVV10 single point (8 atoms, 45 k-points, spin-polarised): 17 s on 4 vCPUs (Intel Xeon).", "r²SCAN+rVV10 relaxation (8 atoms, 45 k-points, 7 steps): 23 s on 4 vCPUs (Intel Xeon).", "r²SCAN+rVV10 relaxation (8 atoms, 6×6×6 k-mesh, 2 steps): 11 s on 16 vCPUs (Intel Xeon).", "r²SCAN+rVV10 single point with band energies (8 atoms, 60 k-points, bands at 106 k-points): 10 s on 16 vCPUs (Intel Xeon).", "r²SCAN+rVV10 single point with band energies (8 atoms, 60 k-points, bands at 10 k-points): 15 s on 4 vCPUs (Intel Xeon).", "Together these used 9.9 vCPU-minutes."]}}